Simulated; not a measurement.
{"formula": "CsIrPoO6", "space_group": "Imma", "property": "altermagnetism and spin splitting", "method": {"name": "r²SCAN", "program": "dft", "known_error": "Its classing of a given order agreed with a second analysis for all 137 antiferromagnets in our tests, so it is as sure as the calculated order and structure."}, "notes": ["These values belong to the calculated collinear order, which may well not be the real one, and another order would have others.", "The values leave out spin–orbit coupling.", "The remaining notes are on the crystal's structure and ground state.", "Nearly all the compounds of Po from which the hull is built are copies of like elements' compounds, so a missing competing phase is likelier than usual.", "Without a U, r²SCAN can turn an insulating oxide or halide with moments into a metal.", "The magnetic orders were compared without spin–orbit coupling, which is strong on Ir, and can change which is lowest.", "r²SCAN can give a metal moments that are too large, or that the real one lacks, and can choose the wrong order."], "caution": "The crystal's structure or ground state is in some doubt; see the notes after the results.", "structure": {"cell": {"a": 7.313, "b": 7.616, "c": 10.406}, "sites": [["Cs", "4e", 0, 0.25, 0.6092], ["Ir", "4c", 0.25, 0.25, 0.25], ["Po", "4a", 0, 0, 0], ["O", "4e", 0, 0.25, 0.2983], ["O", "4e", 0, 0.25, 0.9162], ["O", "16j", 0.217, 0.0666, 0.1238]], "relaxed_in": "r²SCAN", "starting_structure": "a guess, made by putting other elements into another crystal's structure, with its cell estimated from like compounds, by learned potentials and a fit to DFT's volumes"}, "values": {"is_altermagnet": false, "largest_spin_moment_within_a_sphere_μB": 0.71, "best_other_order_less_best_altermagnet_meV_per_magnetic_atom": -15}, "ground_state": {"method": "r²SCAN", "program": "dft", "energy_above_hull_meV_per_atom": 40, "magnetic_order": "antiferromagnetic"}, "notes_on_the_results": {"notes": ["In the calculated order, spins are opposed in all of the Ir–Ir pairs at 3.66 Å. The real crystal's pattern can be another.", "It isn't an altermagnet, since a translation takes one spin's atoms to the other's, which makes the two spins' bands the same at every k-point. Of the orders that were searched, the best altermagnet lies 15 meV per Ir higher. That compares the best order of each sort on the structure and k-points of the search's rougher runs, and so leaves out what each gains by relaxing.", "The remaining notes are on the crystal's structure and ground state.", "Spin–orbit coupling takes the ground state's density of states at the Fermi level from 0.22 to 0.26 per eV per atom.", "By the formula's charges, its Ir has four 5d electrons, and in an octahedron spin–orbit coupling usually leaves such an ion with no moment (J = 0). So the real crystal may well have no moments on Ir, and no order of them. In our tests K₂OsBr₆ and Ba₂YIrO₆ kept their moments even with the coupling, though both are really non-magnetic (Warzanowski et al., doi:10.1103/PhysRevB.108.125120, 2023; and Hammerath et al., arXiv:1707.06027, 2017)."]}}